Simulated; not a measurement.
{"formula": "BaSn2S5", "space_group": "Pccn", "property": "relaxed structure and ground state", "method": {"name": "SCAN", "program": "VASP 6.6.1", "in_general": "The crystal is relaxed with density functional theory in VASP, a plane-wave PAW code, using SCAN, a meta-GGA functional, with spin. DFT starts from a learned potential's guess (PET-MAD or PET-OMat) where that lies near the starting structure, and from the starting structure too where the guess goes far. A few collinear magnetic orders are tried wherever a moment survives, and the relaxation keeps the starting symmetry unless such an order lowers it. All this is at 0 K, for perfectly ordered crystals, without zero-point energy, spin–orbit coupling, a Hubbard U or long-range dispersion forces. VASP gives the energies, forces and stresses, and our own optimiser moves the atoms and the cell, with the stress corrected for the finite cutoff."}, "structure": {"cell": {"a": 6.692, "b": 10.725, "c": 11.536}, "sites": [["Ba", "4c", 0.25, 0.25, 0.1987], ["Sn", "8e", 0.2467, 0.5595, 0.4732], ["S", "4d", 0.25, 0.75, 0.3483], ["S", "8e", 0.0496, 0.5279, 0.6479], ["S", "8e", 0.0709, 0.1338, 0.4352]], "relaxed_in": "SCAN", "starting_structure": "a measured one from the Crystallography Open Database", "before_relaxation": {"space_group": "Pccn", "cell": {"a": 6.674, "b": 10.607, "c": 11.394}, "sites": [["Ba", "4c", 0.25, 0.25, 0.198], ["Sn", "8e", 0.2465, 0.5596, 0.4728], ["S", "4d", 0.25, 0.75, 0.3455], ["S", "8e", 0.0501, 0.5292, 0.6492], ["S", "8e", 0.0702, 0.1349, 0.4349]]}}, "values": {"volume_Å3_per_atom": 25.87, "density_g_per_cm3": 4.29, "formation_energy_eV_per_atom": -0.991, "band_gap_eV": 1.98, "least_direct_gap_eV": 2.05, "magnetic_order": "none"}, "measured": ["Measured at an unlisted temperature: a = 6.674 Å, b = 10.607 Å and c = 11.394 Å (Luo et al., Inorganic Chemistry, 2012; COD 4331672). The relaxed volume is 2.6% larger. In the measured cell, the relaxed fractional coordinates put every atom within 0.04 Å of its measured place."], "notes_on_the_results": {"notes": ["Relaxed BaSn₂S₅: space group Pccn, 32 atoms in the primitive cell, 25.87 Å³ per atom, 4.29 g/cm³", "Neighbours: Ba has 10 S at 3.23 to 3.58 Å. Sn has 5 S at 2.43 to 2.60 Å [SnS₅ trigonal bipyramid]. S1 has 2 Sn at 2.50 Å (110° apart) and 2 Ba at 3.39 Å. S2 has 2 Sn at 2.43 and 2.60 Å (91° apart) and 2 Ba at 3.32 and 3.58 Å. S3 has 2 Sn at 2.45 and 2.54 Å (95° apart) and 2 Ba at 3.23 and 3.50 Å. The shortest Sn–Sn distance is 3.59 Å.", "Formation energy: −0.991 eV per atom, from bcc Ba (space group Im-3m), grey Sn (space group Fd-3m) and orthorhombic S₈ (space group Fddd).", "Magnetism: no moments survive from a start with parallel spins.", "Band gap (SCAN): 1.98 eV, indirect, from a point near k = (0, 0, 0.39) to Γ. At their nearest, the two edges' k-points lie 0.21 Å⁻¹ apart. The least direct gap is 2.05 eV, at Γ. Here k is in the reciprocal axes of the conventional cell."]}, "run_times": {"this_calculation": ["The learned potential PET-MAD, first guess at the structure, which DFT may not use (32 atoms): 12 s on 4 vCPUs (AMD EPYC).", "VASP, SCAN single point, 2 runs (32 atoms): 6.7 min (8 k-points, spin-polarised, light settings) and 11 min (24 k-points) on 16 vCPUs.", "The learned potential PET-OMat, finite-difference Hessian to precondition DFT's relaxation (32 atoms): 22 s on 4 vCPUs (AMD EPYC).", "VASP, SCAN relaxation (32 atoms, 8 k-points, 4 steps): 18 min on 16 vCPUs (AMD EPYC).", "VASP, SCAN single point with band energies (32 atoms, 12 k-points, bands at 81 k-points): 55 min on 16 vCPUs (AMD EPYC).", "Together these used 24 vCPU-hours."]}}